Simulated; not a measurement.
{"formula": "LaC2", "space_group": "I4/mmm", "property": "electric field gradients and quadrupole couplings", "method": {"name": "r²SCAN", "program": "dft", "known_error": "In our tests on 74 crystals, 83 quadrupole couplings of various elements lay typically 10% from the measured ones, and within 25% four times in five, though small ones can be far off."}, "notes": ["The gradients are for atoms at rest. Vzz is the tensor's principal value of largest size. A coupling is the size of eQVzz/h, for the isotope's tabulated quadrupole moment Q (Stone, IAEA, INDC(NDS)-0833, 2021)."], "caution": "Some of these results are doubtful; see the notes after them.", "structure": {"cell": {"a": 3.953, "c": 6.577}, "sites": [["La", "2a", 0, 0, 0], ["C", "4e", 0, 0, 0.4022]], "relaxed_in": "r²SCAN", "starting_structure": "a measured one from the Crystallography Open Database"}, "values": {"sites": {"La": {"Vzz_1e21_V_per_m2": -16.9, "asymmetry": 0.0, "Vzz_axis": "along c (towards a neighbouring C)", "isotope": "139La", "quadrupole_coupling_size_MHz": 84.0, "highest_NQR_line_MHz": 18.0}, "C": {"Vzz_1e21_V_per_m2": -6.18, "asymmetry": 0.0}}}, "ground_state": {"method": "r²SCAN", "program": "dft", "energy_above_hull_meV_per_atom": 0, "magnetic_order": "none"}, "notes_on_the_results": {"notes": ["At C, a coarser mesh of k-points may change the gradient by up to a quarter, or by 0.04 × 10²¹ V/m² where it is small."]}, "run_times": {"this_property": ["r²SCAN single point with electric field gradients (3 atoms, 19,200 k-points): 4 s on 16 vCPUs (AMD EPYC).", "r²SCAN single point with electric field gradients (3 atoms, 8,192 k-points): 5 s on 4 vCPUs (AMD EPYC).", "Together these used 84 vCPU-seconds."]}}